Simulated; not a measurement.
{"title": "Ligand's removal by adsorbed hydrogen, on bare Al(111): first HCl dissociates at a bond to H; and in this step the two parts join again and leave", "sort": "ligand's removal by adsorbed hydrogen", "process": "Steps of this sort occur in the reducing step of a metal's deposition. These molecules and this surface are one of many combinations that were calculated for comparison, and need not be a working process.", "equation": "Cl* + H* → HCl", "notation": "A star marks what is bound to the surface.", "surface": "bare Al(111), carrying the product of HCl → Cl* + H*", "molecules": ["HCl, hydrogen chloride"], "series": [{"series": "on several surfaces: first HCl dissociates at a bond to H; and in this step the two parts join again and leave", "what_changes": "the surface", "here": "bare Al(111)"}, {"series": "on bare Al(111): first HL dissociates at a bond to H; and in this step the two parts join again and leave", "what_changes": "the ligand L", "here": "Cl"}], "method": {"slab": "The slab was cut from the bulk crystal, with 4 atomic layers. The lowest 2 are held at the bulk's places. The cell has r²SCAN+rVV10's own lattice constants. For this record DFT relaxed all but the 32 held atoms of the slab's 66 (Al₆₄HCl), in a periodic cell of 11.28 by 11.28 Å at 120° (1.10 nm²) that is 22.5 Å high.", "dft": "Plane-wave PAW DFT in our DFT code, with a cutoff of 510 eV (around which the plane waves fade out), a 3×3 mesh of k-points centred on Γ, Gaussian smearing of 0.2 eV and a dipole correction. Each gas is one molecule in a box, at the same cutoff. Structures were converged on r²SCAN+rVV10's own forces, to 0.03 eV/Å unless a doubt says otherwise, by our optimiser, in which a learned potential only chooses the next point. Each energy is then a single point with a search for lower electronic states, magnetic ones included. The values in rev-vdW-DF2 and RPBE are such single points on r²SCAN+rVV10's structures, and not those methods' own minima or saddles. RPBE has no dispersion term, so can put a state that dispersion binds, as it does a large adsorbed molecule, far too high.", "search": "Paths were searched with the potential PET-MAD (PET-MAD-S 1.6, learned from r²SCAN without spin), with D3(BJ) added. From 1 choice of reacting atoms it relaxed 191 poses with the bonds half made, tried to climb from 3 of them to saddles, and drove the bonds from 20 other starts, and found 20 paths, repeats included. A second learned potential made 123 further searches for saddles. 6 of the lowest paths were then tried in DFT. The record gives one that runs downhill from the gas if there is one, and otherwise the lowest, preferring those without side reactions. Each saddle has a negative curvature in DFT, and was followed down on both sides. A lower path, or another reaction altogether, may exist.", "zero_point_terms": "They are harmonic, from the vibrations of 6 atoms at and around the reacting bonds, with all the others held. Each is for r²SCAN+rVV10's own states, and needn't suit a method whose value is between others.", "warnings": "The optimiser's points go through the program's interface for dynamics, which can warn of a trajectory's energy whenever the search jumps to an unrelated structure. A real change of electronic state at a given structure shows against its single point, and is then listed as a doubt."}, "known_errors": ["Too few measurements were found to check this sort of step. Against the barrier to H₂'s desorption from Cu(111), derived from experiments, r²SCAN+rVV10 was 0.10 eV too high (11% of its size). On the same structures the error was 0.01 eV (1%) in rev-vdW-DF2, 0.01 eV (1%) in RPBE.", "In 97 random steps of this kind, searched with one potential, a second search with twice the tries found a path more than 0.1 eV lower, or one with no barrier, in 16, where barriers averaged 0.9 eV. Three slower ones hadn't ended, and neither search can find a mechanism that wasn't among its routes.", "On our structures, mostly of non-metals, VASP's single points repeated 133 of r²SCAN+rVV10's barriers to 0.008 eV on average (1% of their mean size), and 159 reaction energies to 0.012 eV (1%). A finer k-mesh moved such values by under 0.01 eV on average (under 1%), and by 0.17 eV at most.", "Energies are electronic ones, extrapolated to no smearing, with no zero-point, thermal or entropy terms and no spin–orbit coupling. They hold for this slab and coverage, and the slab's size wasn't varied for this case."], "reacting_bonds": {"site_and_mechanism": "from neighbouring sites", "bonds_to_form": ["H66–Cl65"], "bonds_free_to_break_or_stay": ["H66–Al51", "H66–Al52", "H66–Al56", "Cl65–Al53"]}, "outcome": "Two saddles were found on the path.", "values": [{"quantity": "barrier", "definition": "The energy of saddle 2 less that of the surface before the step. It's the path's largest rise from a minimum to a later saddle.", "eV": {"r²SCAN+rVV10": 1.22, "rev-vdW-DF2": 1.16, "RPBE": 1.09}, "agreement": "The slab's 2 methods with dispersion span 0.06 eV, or 5% of r²SCAN+rVV10's value.", "zero_point_term_to_add_eV": {"r²SCAN+rVV10": -0.07}}, {"quantity": "reverse barrier", "definition": "The energy of saddle 2 less that of the path's end. It's the largest such rise on the way back from the path's end.", "eV": {"r²SCAN+rVV10": 0.23, "rev-vdW-DF2": 0.2, "RPBE": 0.37}, "agreement": "The slab's 2 methods with dispersion span 0.03 eV, or 13% of r²SCAN+rVV10's value.", "zero_point_term_to_add_eV": {"r²SCAN+rVV10": -0.1}}, {"quantity": "reaction energy", "definition": "The energy of the products apart less that of the surface before the step. It's negative where the step releases energy. The surface after was relaxed from this path's end, and may not be in its lowest form.", "eV": {"r²SCAN+rVV10": 1.16, "rev-vdW-DF2": 1.14, "RPBE": 0.7}, "agreement": "The slab's 2 methods with dispersion agree on the sign, and span 0.02 eV, or 2% of r²SCAN+rVV10's value. RPBE, without dispersion, has the same sign as r²SCAN+rVV10.", "zero_point_term_to_add_eV": {"r²SCAN+rVV10": 0.03}}, {"quantity": "reaction energy before anything leaves", "definition": "The energy of the path's end less that of the surface before the step.", "eV": {"r²SCAN+rVV10": 0.99, "rev-vdW-DF2": 0.96, "RPBE": 0.71}, "agreement": "The slab's 2 methods with dispersion agree on the sign, and span 0.03 eV, or 3% of r²SCAN+rVV10's value. RPBE, without dispersion, has the same sign as r²SCAN+rVV10.", "zero_point_term_to_add_eV": {"r²SCAN+rVV10": 0.03}}, {"quantity": "desorption energy of what leaves", "definition": "The energy of the products apart less that of the path's end. It includes the surface's relaxation afterwards, and no barrier to it was searched for.", "eV": {"r²SCAN+rVV10": 0.17, "rev-vdW-DF2": 0.18, "RPBE": -0.01}, "agreement": "The slab's 2 methods with dispersion agree on the sign, and span 0.01 eV, or 6% of r²SCAN+rVV10's value.", "zero_point_term_to_add_eV": {"r²SCAN+rVV10": 0.0}}], "rate_constants": {"about": "log₁₀ of rates in s⁻¹ over one saddle at one site, by harmonic transition-state theory. Each takes its method's energies, and r²SCAN+rVV10's quantum vibrations of the atoms that the zero-point terms cover, with those under 50 cm⁻¹ raised to that. The spread is that of the methods with dispersion. It isn't the whole error, since tunnelling, other paths, anharmonic motion and the other atoms' entropy are left out. None is given where a barrier is too low for the theory, or from a molecule that the method binds by under 3kT. They haven't been checked against measurements, and aren't rates of growth or etching.", "tables": [{"of": "From the surface before the step over saddle 2.", "rates": [{"celsius": 100, "log10_per_second": {"r²SCAN+rVV10": -2.8, "rev-vdW-DF2": -2.0, "RPBE": -1.0}, "spread_in_decades": 0.8}, {"celsius": 200, "log10_per_second": {"r²SCAN+rVV10": 0.6, "rev-vdW-DF2": 1.2, "RPBE": 2.0}, "spread_in_decades": 0.6}, {"celsius": 300, "log10_per_second": {"r²SCAN+rVV10": 2.8, "rev-vdW-DF2": 3.4, "RPBE": 4.0}, "spread_in_decades": 0.6}, {"celsius": 400, "log10_per_second": {"r²SCAN+rVV10": 4.4, "rev-vdW-DF2": 4.8, "RPBE": 5.4}, "spread_in_decades": 0.4}]}, {"of": "Backwards from the path's end over saddle 2. The molecule can desorb instead, so this doesn't rank gases by how readily they react.", "rates": [{"celsius": 100, "log10_per_second": {"r²SCAN+rVV10": 9.8, "rev-vdW-DF2": 10.2, "RPBE": null}, "spread_in_decades": 0.4}, {"celsius": 200, "log10_per_second": {"r²SCAN+rVV10": 10.1, "rev-vdW-DF2": 10.5, "RPBE": null}, "spread_in_decades": 0.4}, {"celsius": 300, "log10_per_second": {"r²SCAN+rVV10": 10.4, "rev-vdW-DF2": 10.6, "RPBE": null}, "spread_in_decades": 0.2}]}]}, "notes": ["Where two minima follow each other on the path, the saddle between them wasn't located. They can differ in conformation or in bonding.", "A separate search over sites and conformers found no product of this equation alone that lies more than 0.05 eV below this path's."], "states": {"about": "All of these are r²SCAN+rVV10's, unless a key names another method. An atom's number is its place in the cell, and a bonded neighbour is any atom within about 1.3 times the sum of the covalent radii, which at a saddle can be a mere contact. Energies count from the surface before the step, with any arriving gas far away. An imaginary wavenumber is from DFT's curvature along a direction that the optimiser's model gave, so its size is a lower limit. Stiff vibrations are the harmonic ones above 1300 cm⁻¹, of the atoms around the reacting bonds alone. Bader's charges are left out where their basins were doubtful, and on a slab with covalent bonds between like atoms, where their signs can mislead. Löwdin's are on another scale, and are too positive by the electrons that their orbitals miss, as their mean shows. Where a molecule has no bound empty level, its LUMO is a state of its box. The dipole is the whole cell's, and is positive where its positive end is on top.", "in_order": [{"state": "the surface before the step", "is": "a minimum", "energy_eV": 0.0, "lengths_Å": {"H66–Cl65": 3.57, "H66–Al51": 1.88, "H66–Al52": 1.93, "H66–Al56": 1.93, "Cl65–Al53": 2.2}, "bonded_neighbours_Å": {"Al51": "H66 1.88, 9 Al at 2.77 to 2.92", "Al52": "H66 1.93, 9 Al at 2.78 to 2.95", "Al53": "Cl65 2.20, 9 Al at 2.85 to 3.06", "Al56": "H66 1.93, 9 Al at 2.77 to 2.95", "Cl65": "Al53 2.20", "H66": "Al51 1.88, Al56 1.93, Al52 1.93"}, "loewdin_charges_e": {"Al51": 0.14, "Al52": 0.14, "Al53": 0.24, "Al56": 0.14, "Cl65": -0.33, "H66": -0.1, "mean of all atoms": 0.05}, "work_function_eV": 4.58, "dipole_e_Å": -0.28}, {"state": "the path's start", "is": "a minimum", "energy_eV": 0.0, "lengths_Å": {"H66–Cl65": 3.54, "H66–Al51": 1.88, "H66–Al52": 1.92, "H66–Al56": 1.92, "Cl65–Al53": 2.2}}, {"state": "saddle 1", "is": "a saddle", "energy_eV": 0.17, "lengths_Å": {"H66–Cl65": 2.76, "H66–Al51": 1.81, "H66–Al52": 1.87, "H66–Al56": 1.96, "Cl65–Al53": 2.63}, "angles_deg": {"Al51–H66–Cl65": 152, "Al52–H66–Cl65": 98, "Al56–H66–Cl65": 57, "Al53–Cl65–H66": 79}, "imaginary_wavenumber_per_cm": 52, "bonded_neighbours_Å": {"Al51": "H66 1.81, 9 Al at 2.74 to 2.95", "Al52": "H66 1.87, 9 Al at 2.75 to 2.99", "Al53": "Cl65 2.63, 9 Al at 2.81 to 2.91", "Al56": "H66 1.96, Cl65 2.37, 9 Al at 2.78 to 2.99", "Cl65": "Al56 2.37, Al53 2.63", "H66": "Al51 1.81, Al52 1.87, Al56 1.96"}, "loewdin_charges_e": {"Al51": 0.15, "Al52": 0.13, "Al53": 0.15, "Al56": 0.28, "Cl65": -0.26, "H66": -0.12, "mean of all atoms": 0.05}, "work_function_eV": 4.32, "dipole_e_Å": -0.11}, {"state": "intermediate 1", "is": "a minimum", "energy_eV": 0.01, "lengths_Å": {"H66–Cl65": 2.76, "H66–Al51": 1.81, "H66–Al52": 1.82, "H66–Al56": 1.97, "Cl65–Al53": 3.85}, "other_bonds_since_the_reactants": "Al56–Cl65 formed"}, {"state": "saddle 2", "is": "a saddle", "energy_eV": 1.22, "lengths_Å": {"H66–Cl65": 1.51, "H66–Al51": 2.31, "H66–Al52": 2.3, "H66–Al56": 2.23, "Cl65–Al53": 3.91}, "angles_deg": {"Al51–H66–Cl65": 140, "Al52–H66–Cl65": 140, "Al56–H66–Cl65": 87, "Al53–Cl65–H66": 67}, "imaginary_wavenumber_per_cm": 655, "bonded_neighbours_Å": {"Al51": "9 Al at 2.79 to 2.89", "Al52": "9 Al at 2.79 to 2.89", "Al53": "9 Al at 2.81 to 2.85", "Al56": "Cl65 2.63, 9 Al at 2.79 to 2.90", "Cl65": "H66 1.51, Al56 2.63", "H66": "Cl65 1.51"}, "loewdin_charges_e": {"Al51": 0.04, "Al52": 0.04, "Al53": 0.06, "Al56": 0.16, "Cl65": -0.2, "H66": 0.15, "mean of all atoms": 0.05}, "work_function_eV": 4.36, "dipole_e_Å": -0.14}, {"state": "intermediate 2", "is": "a minimum", "energy_eV": 0.98, "lengths_Å": {"H66–Cl65": 1.3, "H66–Al51": 2.97, "H66–Al52": 3.0, "H66–Al56": 2.83, "Cl65–Al53": 4.63}}, {"state": "the path's end", "is": "a minimum", "energy_eV": 0.99, "lengths_Å": {"H66–Cl65": 1.29, "H66–Al51": 3.28, "H66–Al52": 4.35, "H66–Al56": 2.99, "Cl65–Al53": 5.16}, "stiff_vibrations_per_cm": [2728], "bonded_neighbours_Å": {"Al51": "9 Al at 2.82 to 2.83", "Al52": "9 Al at 2.82 to 2.83", "Al53": "9 Al at 2.82 to 2.83", "Al56": "9 Al at 2.82 to 2.83", "Cl65": "H66 1.29", "H66": "Cl65 1.29"}, "loewdin_charges_e": {"Al51": 0.04, "Al52": 0.06, "Al53": 0.06, "Al56": 0.04, "Cl65": -0.18, "H66": 0.24, "mean of all atoms": 0.05}, "work_function_eV": 4.45, "dipole_e_Å": -0.19}, {"state": "the surface after the step", "is": "a minimum", "bonded_neighbours_Å": {"Al51": "9 Al at 2.82 to 2.83", "Al52": "9 Al at 2.82 to 2.83", "Al53": "9 Al at 2.82 to 2.83", "Al56": "9 Al at 2.82 to 2.83"}, "loewdin_charges_e": {"Al51": 0.05, "Al52": 0.05, "Al53": 0.05, "Al56": 0.05, "mean of all atoms": 0.05}, "work_function_eV": 4.14, "dipole_e_Å": 0.0}, {"state": "the leaving gas", "is": "a molecule of HCl", "lengths_Å": {"H66–Cl65": 1.28}, "stiff_vibrations_per_cm": [2973], "bonded_neighbours_Å": {"Cl65": "H66 1.28", "H66": "Cl65 1.28"}, "bader_charges_e": {"Cl65": -0.29, "H66": 0.29}, "loewdin_charges_e": {"Cl65": -0.19, "H66": 0.28, "mean of all atoms": 0.05}, "homo_lumo_gap_eV": {"r²SCAN+rVV10": 7.78}}]}, "structures": {"about": "Positions in Å of the reacting groups and the atoms that hold them, with the vacuum along +z. The slab is periodic in its plane, so two bonded atoms may be printed a cell apart. The minima and saddles are r²SCAN+rVV10's.", "the path's start": "Al51 2.82 1.57 12.90; Al52 1.34 4.09 12.87; Al53 2.82 6.51 13.19; Al56 4.30 4.09 12.87; Cl65 2.80 6.39 15.39; H66 2.82 3.24 13.76", "saddle 1": "Al51 2.82 1.55 12.88; Al52 1.30 4.07 12.85; Al53 2.80 6.51 12.97; Al56 4.28 4.10 13.07; Cl65 3.80 5.27 15.07; H66 2.69 3.15 13.70", "saddle 2": "Al51 2.79 1.63 12.90; Al52 1.39 4.04 12.90; Al53 2.82 6.51 12.87; Al56 4.29 4.10 12.98; Cl65 3.81 3.83 15.55; H66 2.87 3.30 14.49", "the path's end": "Al51 2.82 1.63 12.90; Al52 1.41 4.07 12.90; Al53 2.82 6.51 12.90; Al56 4.23 4.07 12.88; Cl65 4.43 3.27 16.57; H66 4.61 2.62 15.47"}, "run_times": ["search for the lowest product with the learned potential PET-MAD and D3(BJ), 2 runs (66 atoms): 81 to 201 s each on 16 vCPUs (AMD EPYC).", "first guesses at the step's saddles with the learned potential PET-MAD and D3(BJ), 2 runs (66 atoms): 144 to 150 s each on 16 vCPUs (AMD EPYC, Intel Xeon).", "relaxations with a learned potential, and not DFT, 2 runs (64 to 66 atoms): 3 to 28 s each on one shared H100.", "checks of the proposed structures with the learned potential PET-MAD and D3(BJ), 3 runs (66 atoms): 17 to 47 s each on 8 vCPUs (AMD EPYC).", "r²SCAN+rVV10 relaxation in our DFT code, with the learned potential PET-MAD choosing the steps, 9 runs (64 to 66 atoms): 21 to 149 s each on 16 vCPUs (AMD EPYC, Intel Xeon).", "r²SCAN+rVV10 single point in our DFT code, with a search for lower electronic states, 15 runs (64 to 66 atoms): 78 to 632 s each on 16 vCPUs (AMD EPYC, AMD EPYC 9755, Intel Xeon, Intel Xeon 6975P-C).", "r²SCAN+rVV10 relaxation of a molecule in our DFT code, with the learned potential PET-MAD choosing the steps, 2 runs (2 atoms): 10 to 15 s each on 8 vCPUs (AMD EPYC).", "r²SCAN+rVV10 single point of a molecule in our DFT code, with a search for lower electronic states, 2 runs (2 atoms): 14 to 23 s each on 8 vCPUs (AMD EPYC, AMD EPYC 9755).", "search for the step's paths with the learned potential PET-MAD and D3(BJ) (66 atoms): 1,251 s on 16 vCPUs (AMD EPYC).", "searches for saddles and their ends with a learned potential, and not DFT, 3 runs (66 atoms): 5 to 80 s each on one shared H100.", "turning groups about their bonds, with no energies: 2 s on 4 vCPUs (AMD EPYC).", "r²SCAN+rVV10 search for saddles and their ends in our DFT code, with the learned potential PET-MAD choosing the steps (66 atoms): 4,119 s on 16 vCPUs (Intel Xeon).", "rev-vdW-DF2 single point of a molecule in our DFT code, with a search for lower electronic states (2 atoms): 18 s on 8 vCPUs (AMD EPYC 9755).", "RPBE single point of a molecule in our DFT code, with a search for lower electronic states (2 atoms): 7 s on 8 vCPUs (AMD EPYC).", "rev-vdW-DF2 single point in our DFT code, with a search for lower electronic states (66 atoms): 60 s on 16 vCPUs (AMD EPYC).", "RPBE single point in our DFT code, with a search for lower electronic states (66 atoms): 288 s on 16 vCPUs (Intel Xeon).", "rev-vdW-DF2 single points on 4 structures in our DFT code, with a search for lower electronic states (66 atoms): 267 s on 16 vCPUs (AMD EPYC).", "RPBE single points on 4 structures in our DFT code, with a search for lower electronic states (66 atoms): 415 s on 16 vCPUs (Intel Xeon Platinum 8488C).", "r²SCAN+rVV10 force constants by finite differences in our DFT code, 5 runs (64 to 66 atoms): 175 to 557 s each on 16 vCPUs (AMD EPYC, AMD EPYC 9755, Intel Xeon).", "r²SCAN+rVV10 force constants by finite differences in our DFT code (2 atoms): 43 s on 8 vCPUs (AMD EPYC 9755)."]}